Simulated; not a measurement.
{"formula": "Nb", "space_group": "Im-3m", "property": "sound speeds, the Debye temperature, and rough estimates of the thermal conductivity", "method": {"name": "Christoffel's equation for sound, starting from the crystal as relaxed in rev-vdW-DF2", "program": "VASP 6.6.1", "run_in": "rev-vdW-DF2", "by_quantity": ["Debye temperature, longitudinal speed of sound, transverse speed of sound: rev-vdW-DF2, from the elastic constants"], "in_general": "The elastic constants, from strained cells in the ground state's own method, give the speeds and the Debye temperature. Cahill's model gives the conductivity of a glass, and Slack's formula a rough one for the crystal, with no scattering calculated and the anharmonicity guessed from Poisson's ratio. In our test on 51 measured crystals, with r²SCAN's elastic constants, Slack's was typically off by a factor of 2.6, either way. The ground state's own program gives the stresses. Our own scripts fit the elastic constants to them, and apply the published formulas."}, "values": {"longitudinal_sound_speed_of_a_polycrystal_in_km/s": 4.91, "shear_sound_speed_of_a_polycrystal_in_km/s": 1.66, "Debye_mean_of_the_sound_speeds_in_km/s": 1.81, "highest_sound_speed_in_any_direction_in_km/s": 5.35, "lowest_sound_speed_in_any_direction_in_km/s": 1.23, "acoustic_impedance_of_a_polycrystal_in_MRayl": 42.5, "Debye_temperature_from_the_elastic_constants_in_K": 206, "least_lattice_thermal_conductivity_at_300_K_by_Cahill's_model_in_W/(m_K)": 0.61, "lattice_thermal_conductivity_at_300_K_by_Slack's_formula_in_W/(m_K)": null}, "structure": {"cell": {"a": 3.291}, "sites": [["Nb", "2a", 0, 0, 0]], "relaxed_in": "rev-vdW-DF2", "starting_structure": "a measured one from the Crystallography Open Database"}, "notes_on_the_results": {"notes": ["Sound, from the elastic constants by VASP's rev-vdW-DF2: in a polycrystal 4.91 km/s lengthwise and 1.66 in shear, from a bulk modulus of 177 GPa, a shear modulus of 23.8 GPa and a density of 8.65 g/cm³. Its acoustic impedance is 42.5 MRayl.", "The three waves' speeds in km/s are 5.35, 1.23 and 1.23 along a. Over all directions they range from 1.23 to 5.35.", "Debye temperature: 206 K, from a mean speed of 1.81 km/s, which is over the single crystal's directions and weights the slowest waves most.", "Cahill's model gives 0.61 W/(m K) at 300 K for the conductivity that its lattice would have as a glass, which is roughly the least that it could have.", "In rev-vdW-DF2 it is a metal, whose electrons carry and scatter heat, so Slack's estimate is left out."]}, "run_times": {"this_calculation": ["The learned potential PET-OMat, finite-difference Hessian to precondition DFT's relaxation, 2 runs (1 atom): 1 s each on 4 vCPUs (AMD EPYC).", "VASP, rev-vdW-DF2 relaxation in a fixed cell for the elastic constants, 2 runs (1 atom, 29×29×29 k-mesh, 1 step): 93 to 98 s each on 16 vCPUs.", "Together these used 51 vCPU-minutes."]}}